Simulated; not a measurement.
{"formula": "LiGaSi2O6", "space_group": "C2/c", "property": "Seebeck coefficient against doping and temperature", "of": {"carriers": "holes"}, "method": {"name": "Boltzmann equation at a constant relaxation time, on HSE06's bands with spin–orbit coupling, as our own script fitted them to its levels and r²SCAN's", "program": "The DFT code and BoltzTraP2 26.3.1", "known_error": "In our only tests with gaps over 1 eV in r²SCAN, on three oxides and TiCoSb, whose gaps reach 2.2 eV, it fell short of all 14 measured coefficients, typically by a third."}, "notes": ["BoltzTraP2 interpolated the bands from 219 k-points that symmetry leaves distinct, and misses further points near the edges by about 1 meV.", "Each mass is that of one parabolic band with as many holes and the same conductivity or Seebeck coefficient.", "The values without an axis are for grains of all orientations side by side. In so low a symmetry the axes are the conductivity's principal ones, which are found anew at each doping and temperature.", "While one sign of carrier conducts, the coefficient depends on how the relaxation time changes with energy, and not on its length. The second set of values has scattering in proportion to the density of states, which in doped crystals missed measurements by more, nearly always falling short, and sometimes had the wrong sign.", "Doping only moves the Fermi level in the static crystal's bands, which is crude at 10²¹ per cm³. Phonon drag and polarons are left out, and whether the crystal can be so doped or so heated isn't calculated.", "The remaining notes are on the crystal's structure and ground state.", "The gap in r²SCAN is typically 20 to 30% too narrow, by our tests."], "caution": "Some of these results are doubtful; see the notes after them.", "structure": {"cell": {"a": 9.563, "b": 8.594, "c": 5.274, "beta": 110.34}, "sites": [["Li", "4e", 0, 0.243, 0.25], ["Ga", "4e", 0, 0.5987, 0.25], ["Si", "8f", 0.2026, 0.0912, 0.7383], ["O", "8f", 0.114, 0.4159, 0.1444], ["O", "8f", 0.133, 0.2616, 0.6707], ["O", "8f", 0.1432, -0.0034, 0.4537]], "relaxed_in": "r²SCAN", "starting_structure": "a measured one from the Crystallography Open Database"}, "values": {"net_doping_per_cm3": [1e+18, 1e+19, 1e+20, 1e+21], "seebeck_coefficient_microvolt_per_K": {"300 K": [726, 528, 331, 140], "600 K": [792, 594, 396, 200], "900 K": [831, 633, 435, 238]}, "seebeck_coefficient_with_scattering_by_density_of_states_microvolt_per_K": {"300 K": [689, 492, 298, 128], "600 K": [763, 565, 367, 170], "900 K": [796, 597, 399, 200]}, "seebeck_coefficient_by_axis_microvolt_per_K": {"best conducting": {"300 K": [744, 546, 348, 157], "600 K": [805, 607, 409, 210], "900 K": [836, 638, 440, 241]}, "second": {"300 K": [717, 518, 320, 125], "600 K": [774, 575, 377, 179], "900 K": [811, 613, 414, 217]}, "third": {"300 K": [654, 456, 260, 88], "600 K": [812, 615, 420, 258], "900 K": [917, 719, 522, 335]}}, "conductivity_over_relaxation_time_1e18_per_ohm_m_s": {"300 K": [0.007, 0.07, 0.7, 6.7], "600 K": [0.0061, 0.061, 0.61, 5.8], "900 K": [0.005, 0.05, 0.49, 4.7]}, "conductivity_over_relaxation_time_by_axis_1e18_per_ohm_m_s": {"best conducting": {"300 K": [0.01, 0.1, 1.0, 10], "600 K": [0.0099, 0.099, 0.99, 9.8], "900 K": [0.0084, 0.084, 0.84, 8.1]}, "second": {"300 K": [0.0099, 0.099, 0.99, 9.0], "600 K": [0.0077, 0.077, 0.76, 6.9], "900 K": [0.0057, 0.057, 0.56, 5.2]}, "third": {"300 K": [0.0012, 0.012, 0.11, 0.65], "600 K": [0.00075, 0.0075, 0.074, 0.67], "900 K": [0.00081, 0.0081, 0.081, 0.81]}}, "fermi_level_below_the_valence_band_top_eV": {"300 K": [-0.16, -0.1, -0.03, 0.04], "600 K": [-0.36, -0.25, -0.12, 0.01], "900 K": [-0.6, -0.42, -0.24, -0.05]}, "conductivity_mass_in_electron_masses": {"300 K": [4.0, 4.0, 4.0, 4.2], "600 K": [4.6, 4.6, 4.6, 4.9], "900 K": [5.7, 5.7, 5.7, 6.0]}, "seebeck_mass_in_electron_masses": {"300 K": [6.1, 6.1, 6.0, 5.6], "600 K": [5.1, 5.1, 5.0, 4.8], "900 K": [4.6, 4.6, 4.5, 4.4]}, "highest_power_factor_over_relaxation_time_1e10_W_per_m_K2_s": {"300 K": 14, "600 K": 23, "900 K": 27}, "doping_at_that_power_factor_per_cm3": {"300 K": 7e+20, "600 K": 1e+21, "900 K": 1e+21}, "seebeck_coefficient_at_that_power_factor_microvolt_per_K": {"300 K": 168, "600 K": 200, "900 K": 238}, "gap_of_these_bands_eV": 6.52}, "ground_state": {"method": "r²SCAN", "program": "dft", "energy_above_hull_meV_per_atom": 13, "magnetic_order": "none"}, "notes_on_the_results": {"notes": ["The bands are r²SCAN's, corrected by a fit to HSE06's own levels at 39 k-points. Near the edges the fit misses a point that is left out of it by about 2 meV, on average.", "The bands have a gap of 6.52 eV, against a gap of 5.39 eV in r²SCAN with spin–orbit coupling.", "Within 0.3 eV of their top, the valence bands have maxima at a point near k = (0, 0.57, 0) (2 valleys), at a point near k = (0.03, 0.73, −0.08) (2 valleys, 0.17 eV lower), at the zone-boundary point k = (1, 0, 0) (one valley, 0.22 eV lower) and at the zone-boundary point k = (1, 0, 0) (one valley, 0.25 eV lower). Here k is in the reciprocal axes of the conventional cell. Valleys with a barrier of under 15 meV between them count as one.", "The highest power factor is sought among the dopings of 10¹⁷ to 10²¹ per cm³ that give the coefficient the carriers' own sign, and leave the Fermi level within 0.5 eV of the gap. At 600 and 900 K it is still rising at one of those limits."]}, "run_times": {"this_property": ["r²SCAN+SOC single point with band energies, 5 runs (20 atoms, 48 k-points): from 12 s (bands at 8 k-points) to 38 s (bands at 116 k-points) on 16 vCPUs (AMD EPYC), summing to 1.9 min.", "Gaussian-process model of a hybrid's correction to the bands, 3 runs: 1 to 2 s each on 4 vCPUs (AMD EPYC), summing to 4 s.", "HSE06+SOC single point with band energies, 2 runs (20 atoms, 18 k-points, light settings): 80 s (bands at 13 k-points) and 87 s (bands at 18 k-points) on 16 vCPUs (AMD EPYC).", "BoltzTraP2, band interpolation and Boltzmann transport (20 atoms, 11 bands, 219 irreducible k-points): 5 s on 4 vCPUs (AMD EPYC).", "BoltzTraP2, band interpolation and search for valleys (20 atoms, 11 bands, 219 irreducible k-points): 3 s on 4 vCPUs (AMD EPYC).", "Together these used 75 vCPU-minutes."]}}